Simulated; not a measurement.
{"series": "Oxygen vacancies in amorphous Ga–Sn oxide (Ga:Sn = 1:1)", "what_changes": "the site, named by the metals about the O that was taken out", "about": "These values are gathered from the members' own records, and the series may have further members that aren't given here. A pair of members is compared in the methods that have both. The methods disagree on it if two put it in opposite orders, each by more than any stated margin, and it's otherwise too close to tell if one is within that margin. Signs are counted likewise. A percentage is null where the mean size is within the margin. Agreement between methods doesn't show that they're right.", "quantities": [{"quantity": "the level (+2/0) from the conduction edge, in eV", "methods_and_checks": ["Plane-wave PAW DFT, in periodic amorphous cells of 52 to 72 metal atoms that a learned potential quenched and r²SCAN relaxed. r²SCAN found the structures, and the hybrids are single points there. DD-PBE0 has 1/ε∞ of exact exchange, and HISS is a double range-separated hybrid. \"HSE06, relaxed\" is no single point, but has each structure converged again in HSE06. At each charge DFT relaxed starting structures about the site, and for a full shell that stayed there a learned potential proposed more. The lowest form at the site was taken, which needn't be the lowest in the cell. Where hops were searched, it then settled, step by step, into any lower minimum that it reaches with its electrons kept, either over less than 0.2 eV or, if that minimum is no hop away, by a way no higher than its lowest hop. Values are for the settled form unless they say otherwise. A vacancy lies at that O site of the perfect film which is left over when all O are matched to those by the least movement, so it can move while trapped electrons stay on some of the same metals. An ionised one often settles at another site, and its main level then includes that move. Annealing, which wasn't done, would let an ionised one find lower sites and the glass close up further about it, and so raise its levels. Where no other start held two electrons, some moved metals or an O by 1 to 3 Å to make room for them, and how fast such a form arises is unknown. A formation energy has the Fermi level at the conduction edge, counts O from ½O₂ and H from ½H₂ at rest, and has Kumagai and Oba's correction for a charge's images. A level (q/q′) is the Fermi level at which those charges tie. Levels are counted from the same method's conduction edge in the perfect cell, with its atoms at rest, so a negative one is in the gap and a positive one in the band. A site that has no such form, as one that traps nothing, has no value. A random sample of defects was repeated, across some tens of amorphous oxides of In or Sn with various other cations. From each method's conduction edge, 136 levels lay on average 0.53 eV higher in r²SCAN than in the RPA with G₀W₀'s edge, and 0.38 higher in HSE06 (20 and 14% of G₀W₀'s gap). DD-PBE0's and HISS's differed from the RPA's by 2 and 4% of it (root mean squares), though their gaps are 19 and 23% wider. None of those was a one-electron level, or that of a hydroxyl's own search. Shallow forms may ionise in a larger cell. Nothing that this method gives for defects in this film has been checked against measurements. Against six measured amorphous oxides with Sn or Mg, HSE06's gaps were on average 31% too narrow, and HISS's and DD-PBE0's 12 and 15% off (root mean squares). What follows is of the same method in oxides of In, Ga and Zn alone. We found no measured thermodynamic level or formation energy of this defect in an amorphous film, so those and their trends with composition are unchecked. In crystalline ZnO, each method makes the vacancy deep, with no stable +1 charge, as is observed. Its filled level's depth there was 32% (1.0 eV) less than its absorption peak's energy in HSE06, which misses our bar of 0.8 eV, and 9 to 11% less in DD-PBE0 and HISS. With no bar set, 53 neutral vacancies' filled levels in amorphous InGaZnO₄ were compared with the mean optical depths of states in two sorts of transistor, which were put down to vacancies only by comparison with DFT. On average HSE06's were 17 and 31% too shallow, DD-PBE0's 36 and 13% too deep, and HISS's within 15%. HSE06's gap of amorphous InGaZnO₄ is 21% under measured ones, and DD-PBE0's and HISS's are 8 to 9% over."], "members": [{"member": "cell 1, site 69 (Sn3)", "r²SCAN": -0.05, "HSE06": -0.15, "DD-PBE0": -0.55, "HISS": -0.44, "HSE06, relaxed": -0.18}, {"member": "cell 1, site 95 (GaSn2)", "r²SCAN": -0.91, "HSE06": -1.13, "DD-PBE0": -1.56, "HISS": -1.55, "HSE06, relaxed": -1.18}, {"member": "cell 2, site 148 (GaSn2)", "r²SCAN": -0.59, "HSE06": -0.84, "DD-PBE0": -1.25, "HISS": -1.2, "HSE06, relaxed": -0.89}, {"member": "cell 2, site 65 (GaSn2)", "r²SCAN": 0.16, "HSE06": -0.01, "DD-PBE0": -0.43, "HISS": -0.36, "HSE06, relaxed": -0.05}, {"member": "cell 3, site 57 (Ga2Sn)", "r²SCAN": 0.47, "HSE06": 0.32, "DD-PBE0": -0.1, "HISS": -0.02, "HSE06, relaxed": 0.27}, {"member": "cell 3, site 62 (Ga2Sn2)", "r²SCAN": 0.07, "HSE06": -0.06, "DD-PBE0": -0.48, "HISS": -0.33, "HSE06, relaxed": -0.12}, {"member": "cell 4, site 135 (Ga3)", "r²SCAN": 1.01, "HSE06": 0.89, "DD-PBE0": 0.49, "HISS": 0.65, "HSE06, relaxed": 0.79}, {"member": "cell 4, site 136 (Ga2Sn)", "r²SCAN": 0.45, "HSE06": 0.26, "DD-PBE0": -0.14, "HISS": -0.05, "HSE06, relaxed": 0.17}, {"member": "cell 5, site 130 (GaSn2)", "r²SCAN": 0.54, "HSE06": 0.38, "DD-PBE0": -0.03, "HISS": 0.09, "HSE06, relaxed": 0.3}, {"member": "cell 5, site 131 (GaSn2)", "HSE06": 0.5, "DD-PBE0": 0.1, "HISS": 0.2, "HSE06, relaxed": 0.45}, {"member": "cell 6, site 125 (Sn3)", "note": "Its trapped form is shallow in r²SCAN.", "r²SCAN": 0.31, "HSE06": 0.15, "DD-PBE0": -0.25, "HISS": -0.13, "HSE06, relaxed": 0.08}, {"member": "cell 6, site 150 (Ga2Sn)", "r²SCAN": 0.65, "HSE06": 0.48, "DD-PBE0": 0.09, "HISS": 0.22, "HSE06, relaxed": 0.43}]}, {"quantity": "the level (+2/0) from the conduction edge once each charge has made the most downhill of its lowest few hops, if any, in eV", "methods_and_checks": ["Plane-wave PAW DFT, in periodic amorphous cells of 52 to 72 metal atoms that a learned potential quenched and r²SCAN relaxed. r²SCAN found the structures, and the hybrids are single points there. DD-PBE0 has 1/ε∞ of exact exchange, and HISS is a double range-separated hybrid. \"HSE06, relaxed\" is no single point, but has each structure converged again in HSE06. At each charge DFT relaxed starting structures about the site, and for a full shell that stayed there a learned potential proposed more. The lowest form at the site was taken, which needn't be the lowest in the cell. Where hops were searched, it then settled, step by step, into any lower minimum that it reaches with its electrons kept, either over less than 0.2 eV or, if that minimum is no hop away, by a way no higher than its lowest hop. Values are for the settled form unless they say otherwise. A vacancy lies at that O site of the perfect film which is left over when all O are matched to those by the least movement, so it can move while trapped electrons stay on some of the same metals. An ionised one often settles at another site, and its main level then includes that move. Annealing, which wasn't done, would let an ionised one find lower sites and the glass close up further about it, and so raise its levels. Where no other start held two electrons, some moved metals or an O by 1 to 3 Å to make room for them, and how fast such a form arises is unknown. A formation energy has the Fermi level at the conduction edge, counts O from ½O₂ and H from ½H₂ at rest, and has Kumagai and Oba's correction for a charge's images. A level (q/q′) is the Fermi level at which those charges tie. Levels are counted from the same method's conduction edge in the perfect cell, with its atoms at rest, so a negative one is in the gap and a positive one in the band. A site that has no such form, as one that traps nothing, has no value. A random sample of defects was repeated, across some tens of amorphous oxides of In or Sn with various other cations. From each method's conduction edge, 136 levels lay on average 0.53 eV higher in r²SCAN than in the RPA with G₀W₀'s edge, and 0.38 higher in HSE06 (20 and 14% of G₀W₀'s gap). DD-PBE0's and HISS's differed from the RPA's by 2 and 4% of it (root mean squares), though their gaps are 19 and 23% wider. None of those was a one-electron level, or that of a hydroxyl's own search. Shallow forms may ionise in a larger cell. Nothing that this method gives for defects in this film has been checked against measurements. Against six measured amorphous oxides with Sn or Mg, HSE06's gaps were on average 31% too narrow, and HISS's and DD-PBE0's 12 and 15% off (root mean squares). What follows is of the same method in oxides of In, Ga and Zn alone. We found no measured thermodynamic level or formation energy of this defect in an amorphous film, so those and their trends with composition are unchecked. In crystalline ZnO, each method makes the vacancy deep, with no stable +1 charge, as is observed. Its filled level's depth there was 32% (1.0 eV) less than its absorption peak's energy in HSE06, which misses our bar of 0.8 eV, and 9 to 11% less in DD-PBE0 and HISS. With no bar set, 53 neutral vacancies' filled levels in amorphous InGaZnO₄ were compared with the mean optical depths of states in two sorts of transistor, which were put down to vacancies only by comparison with DFT. On average HSE06's were 17 and 31% too shallow, DD-PBE0's 36 and 13% too deep, and HISS's within 15%. HSE06's gap of amorphous InGaZnO₄ is 21% under measured ones, and DD-PBE0's and HISS's are 8 to 9% over."], "members": [{"member": "cell 1, site 69 (Sn3)", "r²SCAN": -0.05, "HSE06": -0.15, "DD-PBE0": -0.55, "HISS": -0.44, "HSE06, relaxed": -0.18}, {"member": "cell 1, site 95 (GaSn2)", "r²SCAN": -0.21, "HSE06": -0.36, "DD-PBE0": -0.78, "HISS": -0.74, "HSE06, relaxed": -0.42}, {"member": "cell 2, site 148 (GaSn2)", "r²SCAN": -0.19, "HSE06": -0.41, "DD-PBE0": -0.83, "HISS": -0.77, "HSE06, relaxed": -0.47}, {"member": "cell 2, site 65 (GaSn2)", "r²SCAN": 0.72, "HSE06": 0.42, "DD-PBE0": -0.01, "HISS": -0.01, "HSE06, relaxed": 0.38}, {"member": "cell 3, site 57 (Ga2Sn)", "r²SCAN": 0.47, "HSE06": 0.32, "DD-PBE0": -0.1, "HISS": -0.02, "HSE06, relaxed": 0.27}, {"member": "cell 3, site 62 (Ga2Sn2)", "r²SCAN": 0.07, "HSE06": -0.06, "DD-PBE0": -0.48, "HISS": -0.33, "HSE06, relaxed": -0.12}, {"member": "cell 4, site 135 (Ga3)", "r²SCAN": 1.01, "HSE06": 0.89, "DD-PBE0": 0.49, "HISS": 0.65, "HSE06, relaxed": 0.79}, {"member": "cell 4, site 136 (Ga2Sn)", "r²SCAN": 0.45, "HSE06": 0.26, "DD-PBE0": -0.14, "HISS": -0.05, "HSE06, relaxed": 0.17}, {"member": "cell 5, site 130 (GaSn2)", "r²SCAN": -0.1, "HSE06": -0.37, "DD-PBE0": -0.8, "HISS": -0.85, "HSE06, relaxed": -0.42}, {"member": "cell 5, site 131 (GaSn2)", "HSE06": 0.5, "DD-PBE0": 0.1, "HISS": 0.2, "HSE06, relaxed": 0.45}, {"member": "cell 6, site 125 (Sn3)", "note": "Its trapped form is shallow in r²SCAN.", "r²SCAN": 0.26, "HSE06": 0.04, "DD-PBE0": -0.37, "HISS": -0.27, "HSE06, relaxed": -0.02}, {"member": "cell 6, site 150 (Ga2Sn)", "r²SCAN": 1.4, "HSE06": 1.29, "DD-PBE0": 0.91, "HISS": 1.16, "HSE06, relaxed": 1.24}]}, {"quantity": "the level (+2/0) from the conduction edge with both charges at the chosen site, before any settling elsewhere, in eV", "methods_and_checks": ["Plane-wave PAW DFT, in periodic amorphous cells of 52 to 72 metal atoms that a learned potential quenched and r²SCAN relaxed. r²SCAN found the structures, and the hybrids are single points there. DD-PBE0 has 1/ε∞ of exact exchange, and HISS is a double range-separated hybrid. \"HSE06, relaxed\" is no single point, but has each structure converged again in HSE06. At each charge DFT relaxed starting structures about the site, and for a full shell that stayed there a learned potential proposed more. The lowest form at the site was taken, which needn't be the lowest in the cell. Where hops were searched, it then settled, step by step, into any lower minimum that it reaches with its electrons kept, either over less than 0.2 eV or, if that minimum is no hop away, by a way no higher than its lowest hop. Values are for the settled form unless they say otherwise. A vacancy lies at that O site of the perfect film which is left over when all O are matched to those by the least movement, so it can move while trapped electrons stay on some of the same metals. An ionised one often settles at another site, and its main level then includes that move. Annealing, which wasn't done, would let an ionised one find lower sites and the glass close up further about it, and so raise its levels. Where no other start held two electrons, some moved metals or an O by 1 to 3 Å to make room for them, and how fast such a form arises is unknown. A formation energy has the Fermi level at the conduction edge, counts O from ½O₂ and H from ½H₂ at rest, and has Kumagai and Oba's correction for a charge's images. A level (q/q′) is the Fermi level at which those charges tie. Levels are counted from the same method's conduction edge in the perfect cell, with its atoms at rest, so a negative one is in the gap and a positive one in the band. A site that has no such form, as one that traps nothing, has no value. A random sample of defects was repeated, across some tens of amorphous oxides of In or Sn with various other cations. From each method's conduction edge, 136 levels lay on average 0.53 eV higher in r²SCAN than in the RPA with G₀W₀'s edge, and 0.38 higher in HSE06 (20 and 14% of G₀W₀'s gap). DD-PBE0's and HISS's differed from the RPA's by 2 and 4% of it (root mean squares), though their gaps are 19 and 23% wider. None of those was a one-electron level, or that of a hydroxyl's own search. Shallow forms may ionise in a larger cell. Nothing that this method gives for defects in this film has been checked against measurements. Against six measured amorphous oxides with Sn or Mg, HSE06's gaps were on average 31% too narrow, and HISS's and DD-PBE0's 12 and 15% off (root mean squares). What follows is of the same method in oxides of In, Ga and Zn alone. We found no measured thermodynamic level or formation energy of this defect in an amorphous film, so those and their trends with composition are unchecked. In crystalline ZnO, each method makes the vacancy deep, with no stable +1 charge, as is observed. Its filled level's depth there was 32% (1.0 eV) less than its absorption peak's energy in HSE06, which misses our bar of 0.8 eV, and 9 to 11% less in DD-PBE0 and HISS. With no bar set, 53 neutral vacancies' filled levels in amorphous InGaZnO₄ were compared with the mean optical depths of states in two sorts of transistor, which were put down to vacancies only by comparison with DFT. On average HSE06's were 17 and 31% too shallow, DD-PBE0's 36 and 13% too deep, and HISS's within 15%. HSE06's gap of amorphous InGaZnO₄ is 21% under measured ones, and DD-PBE0's and HISS's are 8 to 9% over."], "members": [{"member": "cell 1, site 69 (Sn3)", "r²SCAN": -0.24, "HSE06": -0.3, "DD-PBE0": -0.68, "HISS": -0.52, "HSE06, relaxed": -0.35}, {"member": "cell 1, site 95 (GaSn2)", "r²SCAN": -0.91, "HSE06": -1.13, "DD-PBE0": -1.56, "HISS": -1.55, "HSE06, relaxed": -1.18}, {"member": "cell 2, site 148 (GaSn2)", "r²SCAN": -0.74, "HSE06": -0.93, "DD-PBE0": -1.36, "HISS": -1.32, "HSE06, relaxed": -0.98}, {"member": "cell 2, site 65 (GaSn2)", "r²SCAN": 0.16, "HSE06": -0.01, "DD-PBE0": -0.43, "HISS": -0.36, "HSE06, relaxed": -0.05}, {"member": "cell 3, site 57 (Ga2Sn)", "r²SCAN": 0.47, "HSE06": 0.32, "DD-PBE0": -0.1, "HISS": -0.02, "HSE06, relaxed": 0.27}, {"member": "cell 3, site 62 (Ga2Sn2)", "r²SCAN": 0.07, "HSE06": -0.06, "DD-PBE0": -0.48, "HISS": -0.33, "HSE06, relaxed": -0.12}, {"member": "cell 4, site 135 (Ga3)", "r²SCAN": 0.14, "HSE06": -0.09, "DD-PBE0": -0.54, "HISS": -0.61, "HSE06, relaxed": -0.18}, {"member": "cell 4, site 136 (Ga2Sn)", "r²SCAN": 0.01, "HSE06": -0.15, "DD-PBE0": -0.54, "HISS": -0.45, "HSE06, relaxed": -0.24}, {"member": "cell 5, site 130 (GaSn2)", "r²SCAN": -0.23, "HSE06": -0.35, "DD-PBE0": -0.73, "HISS": -0.58, "HSE06, relaxed": -0.42}, {"member": "cell 5, site 131 (GaSn2)", "r²SCAN": 0.34, "HSE06": 0.15, "DD-PBE0": -0.27, "HISS": -0.21, "HSE06, relaxed": 0.07}, {"member": "cell 6, site 125 (Sn3)", "note": "Its trapped form is shallow in r²SCAN.", "r²SCAN": 0.31, "HSE06": 0.15, "DD-PBE0": -0.25, "HISS": -0.13, "HSE06, relaxed": 0.08}, {"member": "cell 6, site 150 (Ga2Sn)", "r²SCAN": 0.65, "HSE06": 0.48, "DD-PBE0": 0.09, "HISS": 0.22, "HSE06, relaxed": 0.43}], "agreement": {"margin": 0.05, "all methods": {"on_each_member's_sign": {"agree": 5, "disagree": 6, "too_close_to_tell": 1}, "on_each_pair's_order": {"agree": 58, "disagree": 3, "too_close_to_tell": 5}}, "HSE06 against r²SCAN": {"on_each_member's_sign": {"agree": 8, "disagree": 2, "too_close_to_tell": 2}, "on_each_pair's_order": {"agree": 61, "disagree": 0, "too_close_to_tell": 5}, "mean_difference": -0.163, "mean_absolute_difference_as_percent_of_the_mean_size": 45.7, "mean_absolute_difference_in_changes_between_members_as_percent_of_their_mean_size": 9.7}, "DD-PBE0 against r²SCAN": {"on_each_member's_sign": {"agree": 5, "disagree": 6, "too_close_to_tell": 1}, "on_each_pair's_order": {"agree": 60, "disagree": 1, "too_close_to_tell": 5}, "mean_difference": -0.573, "mean_absolute_difference_as_percent_of_the_mean_size": 161.1, "mean_absolute_difference_in_changes_between_members_as_percent_of_their_mean_size": 13.8}, "HISS against r²SCAN": {"on_each_member's_sign": {"agree": 5, "disagree": 5, "too_close_to_tell": 2}, "on_each_pair's_order": {"agree": 58, "disagree": 3, "too_close_to_tell": 5}, "mean_difference": -0.491, "mean_absolute_difference_as_percent_of_the_mean_size": 137.9, "mean_absolute_difference_in_changes_between_members_as_percent_of_their_mean_size": 28.0}, "HSE06, relaxed against r²SCAN": {"on_each_member's_sign": {"agree": 8, "disagree": 2, "too_close_to_tell": 2}, "on_each_pair's_order": {"agree": 62, "disagree": 1, "too_close_to_tell": 3}, "mean_difference": -0.225, "mean_absolute_difference_as_percent_of_the_mean_size": 63.2, "mean_absolute_difference_in_changes_between_members_as_percent_of_their_mean_size": 11.2}}}, {"quantity": "the formation energy at charge +2, in eV", "methods_and_checks": ["Plane-wave PAW DFT, in periodic amorphous cells of 52 to 72 metal atoms that a learned potential quenched and r²SCAN relaxed. r²SCAN found the structures, and the hybrids are single points there. DD-PBE0 has 1/ε∞ of exact exchange, and HISS is a double range-separated hybrid. \"HSE06, relaxed\" is no single point, but has each structure converged again in HSE06. At each charge DFT relaxed starting structures about the site, and for a full shell that stayed there a learned potential proposed more. The lowest form at the site was taken, which needn't be the lowest in the cell. Where hops were searched, it then settled, step by step, into any lower minimum that it reaches with its electrons kept, either over less than 0.2 eV or, if that minimum is no hop away, by a way no higher than its lowest hop. Values are for the settled form unless they say otherwise. A vacancy lies at that O site of the perfect film which is left over when all O are matched to those by the least movement, so it can move while trapped electrons stay on some of the same metals. An ionised one often settles at another site, and its main level then includes that move. Annealing, which wasn't done, would let an ionised one find lower sites and the glass close up further about it, and so raise its levels. Where no other start held two electrons, some moved metals or an O by 1 to 3 Å to make room for them, and how fast such a form arises is unknown. A formation energy has the Fermi level at the conduction edge, counts O from ½O₂ and H from ½H₂ at rest, and has Kumagai and Oba's correction for a charge's images. A level (q/q′) is the Fermi level at which those charges tie. Levels are counted from the same method's conduction edge in the perfect cell, with its atoms at rest, so a negative one is in the gap and a positive one in the band. A site that has no such form, as one that traps nothing, has no value. A random sample of defects was repeated, across some tens of amorphous oxides of In or Sn with various other cations. From each method's conduction edge, 136 levels lay on average 0.53 eV higher in r²SCAN than in the RPA with G₀W₀'s edge, and 0.38 higher in HSE06 (20 and 14% of G₀W₀'s gap). DD-PBE0's and HISS's differed from the RPA's by 2 and 4% of it (root mean squares), though their gaps are 19 and 23% wider. None of those was a one-electron level, or that of a hydroxyl's own search. Shallow forms may ionise in a larger cell. Nothing that this method gives for defects in this film has been checked against measurements. Against six measured amorphous oxides with Sn or Mg, HSE06's gaps were on average 31% too narrow, and HISS's and DD-PBE0's 12 and 15% off (root mean squares). What follows is of the same method in oxides of In, Ga and Zn alone. We found no measured thermodynamic level or formation energy of this defect in an amorphous film, so those and their trends with composition are unchecked. In crystalline ZnO, each method makes the vacancy deep, with no stable +1 charge, as is observed. Its filled level's depth there was 32% (1.0 eV) less than its absorption peak's energy in HSE06, which misses our bar of 0.8 eV, and 9 to 11% less in DD-PBE0 and HISS. With no bar set, 53 neutral vacancies' filled levels in amorphous InGaZnO₄ were compared with the mean optical depths of states in two sorts of transistor, which were put down to vacancies only by comparison with DFT. On average HSE06's were 17 and 31% too shallow, DD-PBE0's 36 and 13% too deep, and HISS's within 15%. HSE06's gap of amorphous InGaZnO₄ is 21% under measured ones, and DD-PBE0's and HISS's are 8 to 9% over."], "members": [{"member": "cell 1, site 69 (Sn3)", "note": "Its own metals are GaSn.", "r²SCAN": 2.83, "HSE06": 2.96, "DD-PBE0": 3.85, "HISS": 4.03, "HSE06, relaxed": 3.02}, {"member": "cell 1, site 95 (GaSn2)", "r²SCAN": 4.33, "HSE06": 4.6, "DD-PBE0": 5.5, "HISS": 5.78, "HSE06, relaxed": 4.69}, {"member": "cell 2, site 148 (GaSn2)", "note": "Its own metals are Ga2Sn.", "r²SCAN": 3.93, "HSE06": 4.15, "DD-PBE0": 5.05, "HISS": 5.25, "HSE06, relaxed": 4.25}, {"member": "cell 2, site 65 (GaSn2)", "r²SCAN": 3.76, "HSE06": 3.78, "DD-PBE0": 4.66, "HISS": 4.76, "HSE06, relaxed": 3.84}, {"member": "cell 3, site 57 (Ga2Sn)", "r²SCAN": 2.71, "HSE06": 2.86, "DD-PBE0": 3.76, "HISS": 3.98, "HSE06, relaxed": 2.96}, {"member": "cell 3, site 62 (Ga2Sn2)", "r²SCAN": 3.39, "HSE06": 3.42, "DD-PBE0": 4.3, "HISS": 4.32, "HSE06, relaxed": 3.52}, {"member": "cell 4, site 135 (Ga3)", "note": "Its own metals are Ga2Sn.", "r²SCAN": 1.68, "HSE06": 1.67, "DD-PBE0": 2.49, "HISS": 2.38, "HSE06, relaxed": 1.89}, {"member": "cell 4, site 136 (Ga2Sn)", "note": "Its own metals are Ga2.", "r²SCAN": 2.21, "HSE06": 2.28, "DD-PBE0": 3.14, "HISS": 3.19, "HSE06, relaxed": 2.52}, {"member": "cell 5, site 130 (GaSn2)", "note": "Its own metals are Ga3Sn.", "r²SCAN": 2.71, "HSE06": 2.84, "DD-PBE0": 3.71, "HISS": 3.79, "HSE06, relaxed": 2.96}, {"member": "cell 5, site 131 (GaSn2)", "note": "Its own metals are Ga2.", "r²SCAN": 1.85, "HSE06": 1.97, "DD-PBE0": 2.84, "HISS": 2.95, "HSE06, relaxed": 2.08}, {"member": "cell 6, site 125 (Sn3)", "r²SCAN": 2.55, "HSE06": 2.73, "DD-PBE0": 3.62, "HISS": 3.81, "HSE06, relaxed": 2.83}, {"member": "cell 6, site 150 (Ga2Sn)", "r²SCAN": 3.1, "HSE06": 3.29, "DD-PBE0": 4.18, "HISS": 4.36, "HSE06, relaxed": 3.39}], "agreement": {"margin": 0.05, "all methods": {"on_each_member's_sign": {"agree": 12, "disagree": 0}, "on_each_pair's_order": {"agree": 62, "disagree": 0, "too_close_to_tell": 4}}, "HSE06 against r²SCAN": {"on_each_member's_sign": {"agree": 12, "disagree": 0}, "on_each_pair's_order": {"agree": 65, "disagree": 0, "too_close_to_tell": 1}, "mean_difference": 0.125, "mean_absolute_difference_as_percent_of_the_mean_size": 4.3, "mean_absolute_difference_in_changes_between_members_as_percent_of_their_mean_size": 10.3}, "DD-PBE0 against r²SCAN": {"on_each_member's_sign": {"agree": 12, "disagree": 0}, "on_each_pair's_order": {"agree": 65, "disagree": 0, "too_close_to_tell": 1}, "mean_difference": 1.0, "mean_absolute_difference_as_percent_of_the_mean_size": 34.4, "mean_absolute_difference_in_changes_between_members_as_percent_of_their_mean_size": 12.5}, "HISS against r²SCAN": {"on_each_member's_sign": {"agree": 12, "disagree": 0}, "on_each_pair's_order": {"agree": 62, "disagree": 0, "too_close_to_tell": 4}, "mean_difference": 1.13, "mean_absolute_difference_as_percent_of_the_mean_size": 38.7, "mean_absolute_difference_in_changes_between_members_as_percent_of_their_mean_size": 24.5}, "HSE06, relaxed against r²SCAN": {"on_each_member's_sign": {"agree": 12, "disagree": 0}, "on_each_pair's_order": {"agree": 65, "disagree": 0, "too_close_to_tell": 1}, "mean_difference": 0.242, "mean_absolute_difference_as_percent_of_the_mean_size": 8.3, "mean_absolute_difference_in_changes_between_members_as_percent_of_their_mean_size": 9.6}}}, {"quantity": "the formation energy at charge 0, in eV", "methods_and_checks": ["Plane-wave PAW DFT, in periodic amorphous cells of 52 to 72 metal atoms that a learned potential quenched and r²SCAN relaxed. r²SCAN found the structures, and the hybrids are single points there. DD-PBE0 has 1/ε∞ of exact exchange, and HISS is a double range-separated hybrid. \"HSE06, relaxed\" is no single point, but has each structure converged again in HSE06. At each charge DFT relaxed starting structures about the site, and for a full shell that stayed there a learned potential proposed more. The lowest form at the site was taken, which needn't be the lowest in the cell. Where hops were searched, it then settled, step by step, into any lower minimum that it reaches with its electrons kept, either over less than 0.2 eV or, if that minimum is no hop away, by a way no higher than its lowest hop. Values are for the settled form unless they say otherwise. A vacancy lies at that O site of the perfect film which is left over when all O are matched to those by the least movement, so it can move while trapped electrons stay on some of the same metals. An ionised one often settles at another site, and its main level then includes that move. Annealing, which wasn't done, would let an ionised one find lower sites and the glass close up further about it, and so raise its levels. Where no other start held two electrons, some moved metals or an O by 1 to 3 Å to make room for them, and how fast such a form arises is unknown. A formation energy has the Fermi level at the conduction edge, counts O from ½O₂ and H from ½H₂ at rest, and has Kumagai and Oba's correction for a charge's images. A level (q/q′) is the Fermi level at which those charges tie. Levels are counted from the same method's conduction edge in the perfect cell, with its atoms at rest, so a negative one is in the gap and a positive one in the band. A site that has no such form, as one that traps nothing, has no value. A random sample of defects was repeated, across some tens of amorphous oxides of In or Sn with various other cations. From each method's conduction edge, 136 levels lay on average 0.53 eV higher in r²SCAN than in the RPA with G₀W₀'s edge, and 0.38 higher in HSE06 (20 and 14% of G₀W₀'s gap). DD-PBE0's and HISS's differed from the RPA's by 2 and 4% of it (root mean squares), though their gaps are 19 and 23% wider. None of those was a one-electron level, or that of a hydroxyl's own search. Shallow forms may ionise in a larger cell. Nothing that this method gives for defects in this film has been checked against measurements. Against six measured amorphous oxides with Sn or Mg, HSE06's gaps were on average 31% too narrow, and HISS's and DD-PBE0's 12 and 15% off (root mean squares). What follows is of the same method in oxides of In, Ga and Zn alone. We found no measured thermodynamic level or formation energy of this defect in an amorphous film, so those and their trends with composition are unchecked. In crystalline ZnO, each method makes the vacancy deep, with no stable +1 charge, as is observed. Its filled level's depth there was 32% (1.0 eV) less than its absorption peak's energy in HSE06, which misses our bar of 0.8 eV, and 9 to 11% less in DD-PBE0 and HISS. With no bar set, 53 neutral vacancies' filled levels in amorphous InGaZnO₄ were compared with the mean optical depths of states in two sorts of transistor, which were put down to vacancies only by comparison with DFT. On average HSE06's were 17 and 31% too shallow, DD-PBE0's 36 and 13% too deep, and HISS's within 15%. HSE06's gap of amorphous InGaZnO₄ is 21% under measured ones, and DD-PBE0's and HISS's are 8 to 9% over."], "members": [{"member": "cell 1, site 69 (Sn3)", "r²SCAN": 2.73, "HSE06": 2.65, "DD-PBE0": 2.74, "HISS": 3.15, "HSE06, relaxed": 2.65}, {"member": "cell 1, site 95 (GaSn2)", "r²SCAN": 2.51, "HSE06": 2.33, "DD-PBE0": 2.39, "HISS": 2.67, "HSE06, relaxed": 2.33}, {"member": "cell 2, site 148 (GaSn2)", "r²SCAN": 2.75, "HSE06": 2.48, "DD-PBE0": 2.55, "HISS": 2.85, "HSE06, relaxed": 2.46}, {"member": "cell 2, site 65 (GaSn2)", "r²SCAN": 4.07, "HSE06": 3.75, "DD-PBE0": 3.79, "HISS": 4.05, "HSE06, relaxed": 3.75}, {"member": "cell 3, site 57 (Ga2Sn)", "r²SCAN": 3.64, "HSE06": 3.49, "DD-PBE0": 3.56, "HISS": 3.93, "HSE06, relaxed": 3.49}, {"member": "cell 3, site 62 (Ga2Sn2)", "r²SCAN": 3.53, "HSE06": 3.29, "DD-PBE0": 3.34, "HISS": 3.65, "HSE06, relaxed": 3.28}, {"member": "cell 4, site 135 (Ga3)", "r²SCAN": 3.71, "HSE06": 3.44, "DD-PBE0": 3.47, "HISS": 3.68, "HSE06, relaxed": 3.47}, {"member": "cell 4, site 136 (Ga2Sn)", "r²SCAN": 3.11, "HSE06": 2.81, "DD-PBE0": 2.85, "HISS": 3.1, "HSE06, relaxed": 2.87}, {"member": "cell 5, site 130 (GaSn2)", "r²SCAN": 3.79, "HSE06": 3.59, "DD-PBE0": 3.66, "HISS": 3.98, "HSE06, relaxed": 3.56}, {"member": "cell 5, site 131 (GaSn2)", "r²SCAN": 3.18, "HSE06": 2.97, "DD-PBE0": 3.04, "HISS": 3.35, "HSE06, relaxed": 2.97}, {"member": "cell 6, site 125 (Sn3)", "note": "Its trapped form is shallow in r²SCAN.", "r²SCAN": 3.16, "HSE06": 3.02, "DD-PBE0": 3.13, "HISS": 3.55, "HSE06, relaxed": 2.98}, {"member": "cell 6, site 150 (Ga2Sn)", "r²SCAN": 4.4, "HSE06": 4.26, "DD-PBE0": 4.35, "HISS": 4.8, "HSE06, relaxed": 4.25}], "agreement": {"margin": 0.05, "all methods": {"on_each_member's_sign": {"agree": 12, "disagree": 0}, "on_each_pair's_order": {"agree": 59, "disagree": 1, "too_close_to_tell": 6}}, "HSE06 against r²SCAN": {"on_each_member's_sign": {"agree": 12, "disagree": 0}, "on_each_pair's_order": {"agree": 62, "disagree": 0, "too_close_to_tell": 4}, "mean_difference": -0.208, "mean_absolute_difference_as_percent_of_the_mean_size": 6.2, "mean_absolute_difference_in_changes_between_members_as_percent_of_their_mean_size": 12.9}, "DD-PBE0 against r²SCAN": {"on_each_member's_sign": {"agree": 12, "disagree": 0}, "on_each_pair's_order": {"agree": 62, "disagree": 1, "too_close_to_tell": 3}, "mean_difference": -0.143, "mean_absolute_difference_as_percent_of_the_mean_size": 4.3, "mean_absolute_difference_in_changes_between_members_as_percent_of_their_mean_size": 16.5}, "HISS against r²SCAN": {"on_each_member's_sign": {"agree": 12, "disagree": 0}, "on_each_pair's_order": {"agree": 59, "disagree": 1, "too_close_to_tell": 6}, "mean_difference": 0.182, "mean_absolute_difference_as_percent_of_the_mean_size": 5.7, "mean_absolute_difference_in_changes_between_members_as_percent_of_their_mean_size": 28.3}, "HSE06, relaxed against r²SCAN": {"on_each_member's_sign": {"agree": 12, "disagree": 0}, "on_each_pair's_order": {"agree": 62, "disagree": 0, "too_close_to_tell": 4}, "mean_difference": -0.21, "mean_absolute_difference_as_percent_of_the_mean_size": 6.2, "mean_absolute_difference_in_changes_between_members_as_percent_of_their_mean_size": 11.4}}}, {"quantity": "the barrier of the lowest hop found at charge +2 (the vacancy moves), in eV", "methods_and_checks": ["Plane-wave PAW DFT, in periodic amorphous cells of 52 to 72 metal atoms that a learned potential quenched and r²SCAN relaxed. r²SCAN found the structures, and the hybrids are single points there. DD-PBE0 has 1/ε∞ of exact exchange, and HISS is a double range-separated hybrid. \"HSE06, relaxed\" is no single point, but has each structure converged again in HSE06. At each charge DFT relaxed starting structures about the site, and for a full shell that stayed there a learned potential proposed more. The lowest form at the site was taken, which needn't be the lowest in the cell. Where hops were searched, it then settled, step by step, into any lower minimum that it reaches with its electrons kept, either over less than 0.2 eV or, if that minimum is no hop away, by a way no higher than its lowest hop. Values are for the settled form unless they say otherwise. A vacancy lies at that O site of the perfect film which is left over when all O are matched to those by the least movement, so it can move while trapped electrons stay on some of the same metals. An ionised one often settles at another site, and its main level then includes that move. Annealing, which wasn't done, would let an ionised one find lower sites and the glass close up further about it, and so raise its levels. Where no other start held two electrons, some moved metals or an O by 1 to 3 Å to make room for them, and how fast such a form arises is unknown. A hop moves an O or H by over 1.5 Å to another site, or changes what an H is bonded to. It keeps any trapped electrons at every minimum and saddle on its way, and in r²SCAN has a barrier back of at least 0.15 eV. Its barrier is r²SCAN's highest saddle over the start, with no zero-point energy or correction for images. Where it has several, those within 0.1 eV of that one were tested too, and some lower ones, as where its prefactor is large. Its rate adds the waiting time over any of them that lengthens the wait by a quarter or more in some method. An untested one may still be the slowest. A rate is along that one way, and counts no time in any minimum but the start. A hop's end may fall further. A single hop may be undone, so these aren't the activation energies of diffusion. A hop is a site's lowest of its sort in r²SCAN, even where the defect would sooner ionise. A site has no value where none of that sort was converged, and may have none where its search suggests a lower one, so those that have one needn't be typical. Nor has it one in a method in which the hop is shallow, with a filled level at its start or a counted saddle over the conduction edge or within 0.3 eV of it. A random sample of defects was repeated, across some tens of amorphous oxides of In or Sn with various other cations. Against the RPA at the same structures, 227 barriers differed by 14% of their mean in r²SCAN, 8% in HSE06, 7% in DD-PBE0 and 18% in HISS (root mean squares). On average r²SCAN's were 7% lower, and HISS's 7% higher. The following tests are of the same methods in amorphous In–Ga–Zn oxides, and not in this film. Converged again in cells eight times as large, in r²SCAN at the lower cutoff, 61 barriers moved by 0.10 eV (root mean square; 12% of their mean), and most where the defect rearranges the film widely. Nine more had saddles whose filled level lay over r²SCAN's conduction edge or within 0.3 eV of it, and at least four of those ionised. Even with their electrons kept at the defect, the nine fell by 25% on average (17% in HSE06 at those structures), and two by over 75%. Nothing that this method gives for defects in this film has been checked against measurements. Against six measured amorphous oxides with Sn or Mg, HSE06's gaps were on average 31% too narrow, and HISS's and DD-PBE0's 12 and 15% off (root mean squares). What follows is of the same method in oxides of In, Ga and Zn alone. We found no measured barrier or rate that is known to be this defect's, so these values are unchecked. Models of films' anneals and transistors' drift that were built on like calculations have missed their tests against measurements."], "members": [{"member": "cell 1, site 69 (Sn3)", "note": "Its own metals are GaSn.", "r²SCAN": 0.59, "DD-PBE0": 0.7, "HISS": 0.81, "HSE06, relaxed": 0.76}, {"member": "cell 1, site 95 (GaSn2)", "r²SCAN": 0.59, "HSE06": 0.59, "DD-PBE0": 0.6, "HISS": 0.63, "HSE06, relaxed": 0.59}, {"member": "cell 2, site 65 (GaSn2)", "r²SCAN": 0.64, "DD-PBE0": 0.68, "HISS": 0.72}, {"member": "cell 3, site 57 (Ga2Sn)", "r²SCAN": 0.37, "HSE06": 0.35, "DD-PBE0": 0.34, "HISS": 0.31, "HSE06, relaxed": 0.35}, {"member": "cell 3, site 62 (Ga2Sn2)", "r²SCAN": 1.19, "HSE06": 1.25, "DD-PBE0": 1.27, "HISS": 1.48, "HSE06, relaxed": 1.24}, {"member": "cell 4, site 135 (Ga3)", "note": "Its own metals are Ga2Sn.", "r²SCAN": 0.83, "HSE06": 0.73, "DD-PBE0": 0.72, "HISS": 0.71, "HSE06, relaxed": 0.71}, {"member": "cell 4, site 136 (Ga2Sn)", "note": "Its own metals are Ga2.", "r²SCAN": 0.6, "HSE06": 0.65, "DD-PBE0": 0.66, "HISS": 0.72, "HSE06, relaxed": 0.65}, {"member": "cell 5, site 130 (GaSn2)", "note": "Its own metals are Ga3Sn.", "r²SCAN": 0.46, "HSE06": 0.43, "DD-PBE0": 0.41, "HISS": 0.35, "HSE06, relaxed": 0.43}, {"member": "cell 5, site 131 (GaSn2)", "note": "Its own metals are Ga2.", "r²SCAN": 1.39, "HSE06": 1.5, "DD-PBE0": 1.54, "HISS": 1.67, "HSE06, relaxed": 1.49}, {"member": "cell 6, site 125 (Sn3)", "r²SCAN": 0.75, "HSE06": 0.69, "DD-PBE0": 0.68}, {"member": "cell 6, site 150 (Ga2Sn)", "r²SCAN": 0.21, "HSE06": 0.22, "DD-PBE0": 0.21, "HISS": 0.17, "HSE06, relaxed": 0.21}]}, {"quantity": "the barrier of the lowest hop found at charge 0 (the vacancy moves), in eV", "methods_and_checks": ["Plane-wave PAW DFT, in periodic amorphous cells of 52 to 72 metal atoms that a learned potential quenched and r²SCAN relaxed. r²SCAN found the structures, and the hybrids are single points there. DD-PBE0 has 1/ε∞ of exact exchange, and HISS is a double range-separated hybrid. \"HSE06, relaxed\" is no single point, but has each structure converged again in HSE06. At each charge DFT relaxed starting structures about the site, and for a full shell that stayed there a learned potential proposed more. The lowest form at the site was taken, which needn't be the lowest in the cell. Where hops were searched, it then settled, step by step, into any lower minimum that it reaches with its electrons kept, either over less than 0.2 eV or, if that minimum is no hop away, by a way no higher than its lowest hop. Values are for the settled form unless they say otherwise. A vacancy lies at that O site of the perfect film which is left over when all O are matched to those by the least movement, so it can move while trapped electrons stay on some of the same metals. An ionised one often settles at another site, and its main level then includes that move. Annealing, which wasn't done, would let an ionised one find lower sites and the glass close up further about it, and so raise its levels. Where no other start held two electrons, some moved metals or an O by 1 to 3 Å to make room for them, and how fast such a form arises is unknown. A hop moves an O or H by over 1.5 Å to another site, or changes what an H is bonded to. It keeps any trapped electrons at every minimum and saddle on its way, and in r²SCAN has a barrier back of at least 0.15 eV. Its barrier is r²SCAN's highest saddle over the start, with no zero-point energy or correction for images. Where it has several, those within 0.1 eV of that one were tested too, and some lower ones, as where its prefactor is large. Its rate adds the waiting time over any of them that lengthens the wait by a quarter or more in some method. An untested one may still be the slowest. A rate is along that one way, and counts no time in any minimum but the start. A hop's end may fall further. A single hop may be undone, so these aren't the activation energies of diffusion. A hop is a site's lowest of its sort in r²SCAN, even where the defect would sooner ionise. A site has no value where none of that sort was converged, and may have none where its search suggests a lower one, so those that have one needn't be typical. Nor has it one in a method in which the hop is shallow, with a filled level at its start or a counted saddle over the conduction edge or within 0.3 eV of it. A random sample of defects was repeated, across some tens of amorphous oxides of In or Sn with various other cations. Against the RPA at the same structures, 227 barriers differed by 14% of their mean in r²SCAN, 8% in HSE06, 7% in DD-PBE0 and 18% in HISS (root mean squares). On average r²SCAN's were 7% lower, and HISS's 7% higher. The following tests are of the same methods in amorphous In–Ga–Zn oxides, and not in this film. Converged again in cells eight times as large, in r²SCAN at the lower cutoff, 61 barriers moved by 0.10 eV (root mean square; 12% of their mean), and most where the defect rearranges the film widely. Nine more had saddles whose filled level lay over r²SCAN's conduction edge or within 0.3 eV of it, and at least four of those ionised. Even with their electrons kept at the defect, the nine fell by 25% on average (17% in HSE06 at those structures), and two by over 75%. Nothing that this method gives for defects in this film has been checked against measurements. Against six measured amorphous oxides with Sn or Mg, HSE06's gaps were on average 31% too narrow, and HISS's and DD-PBE0's 12 and 15% off (root mean squares). What follows is of the same method in oxides of In, Ga and Zn alone. We found no measured barrier or rate that is known to be this defect's, so these values are unchecked. Models of films' anneals and transistors' drift that were built on like calculations have missed their tests against measurements."], "members": [{"member": "cell 1, site 69 (Sn3)", "HSE06": 0.89, "DD-PBE0": 1.02, "HISS": 1.39, "HSE06, relaxed": 0.9}, {"member": "cell 1, site 95 (GaSn2)", "note": "In r²SCAN it would probably ionise first.", "HSE06": 2.92, "DD-PBE0": 3.14, "HISS": 3.76, "HSE06, relaxed": 2.89}, {"member": "cell 2, site 148 (GaSn2)", "note": "In r²SCAN it would probably ionise first.", "r²SCAN": 1.93, "HSE06": 2.22, "DD-PBE0": 2.28, "HISS": 2.5, "HSE06, relaxed": 2.24}, {"member": "cell 3, site 62 (Ga2Sn2)", "note": "In r²SCAN it would probably ionise first.", "DD-PBE0": 1.52}, {"member": "cell 4, site 135 (Ga3)", "note": "In r²SCAN it would probably ionise first.", "DD-PBE0": 2.9, "HSE06, relaxed": 2.68}, {"member": "cell 4, site 136 (Ga2Sn)", "note": "In r²SCAN it would probably ionise first.", "HSE06": 1.28, "DD-PBE0": 1.32, "HISS": 1.5, "HSE06, relaxed": 1.24}, {"member": "cell 5, site 130 (GaSn2)", "note": "In r²SCAN it would probably ionise first.", "HSE06": 0.73, "DD-PBE0": 0.71, "HISS": 0.63, "HSE06, relaxed": 0.73}, {"member": "cell 6, site 125 (Sn3)", "note": "In r²SCAN it would probably ionise first.", "DD-PBE0": 0.96}], "agreement": {"margin": 0.05, "all methods": {"on_each_member's_sign": {"agree": 6, "disagree": 0}, "on_each_pair's_order": {"agree": 15, "disagree": 0}}, "HSE06, relaxed against DD-PBE0": {"on_each_member's_sign": {"agree": 6, "disagree": 0}, "on_each_pair's_order": {"agree": 15, "disagree": 0}, "mean_difference": -0.115, "mean_absolute_difference_as_percent_of_the_mean_size": 6.4, "mean_absolute_difference_in_changes_between_members_as_percent_of_their_mean_size": 10.3}, "HSE06 against DD-PBE0": {"on_each_member's_sign": {"agree": 5, "disagree": 0}, "on_each_pair's_order": {"agree": 10, "disagree": 0}, "mean_difference": -0.086, "mean_absolute_difference_as_percent_of_the_mean_size": 5.5, "mean_absolute_difference_in_changes_between_members_as_percent_of_their_mean_size": 9.3}, "HISS against DD-PBE0": {"on_each_member's_sign": {"agree": 5, "disagree": 0}, "on_each_pair's_order": {"agree": 10, "disagree": 0}, "mean_difference": 0.262, "mean_absolute_difference_as_percent_of_the_mean_size": 17.4, "mean_absolute_difference_in_changes_between_members_as_percent_of_their_mean_size": 26.0}}}]}